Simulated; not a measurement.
{"property": "capture of carriers at a defect's level", "host": "monoclinic HfO₂", "formula": "HfO2", "space_group": "P2_1/c", "defect": "S on a site of O next to an interstitial Cu", "symbol": "S_O–Cu_i", "level": "(+2/+1)", "lies_on": "site 2 of O's 2 kinds (3 Hf at a mean 2.08 Å in the crystal)", "series": ["Capture at the levels of S_O–Cu_i in monoclinic HfO₂", "Capture at the (+2/+1) level of S_O in monoclinic HfO₂, alone and with a neighbouring defect", "Capture at the (+2/+1) level of Cu_i in monoclinic HfO₂, alone and with a neighbouring defect"], "method": "Every value is calculated by DFT, and not measured, in our plane-wave PAW DFT code. Each is under its method's name: the screened hybrid HSE06; DD-r²SCAN, which is r²SCAN with a share of 1/ε∞ = 0.22 of unscreened exact exchange; the middle-range hybrid HISS; or plain r²SCAN, whose gap is too narrow. The cell has 144 sites, on r²SCAN's lattice, with one mean-value k-point and smooth cutoffs centred on 510 eV (HSE06 and HISS) and 540 eV (DD-r²SCAN and r²SCAN). Each charge's start came from a search of many sites, shapes and spins in r²SCAN and HSE06, on an earlier build. HSE06 relaxed those starts. To find two states that a downhill path joins, one charge's structure is then given the other charge and relaxed. Each method relaxed both states at those spins, and followed each along the line through the minima, with closed shells kept unpolarised. Lower electronic states were searched for at both minima's structures, and not at the other points. The points take a looser SCF tolerance than the default, which moved a test's energy by under 0.2 meV. Where the carrier leaves its orbital on the defect, the difference of the two curves is extended as a straight line. Levels have Kumagai and Oba's correction (Phys. Rev. B 89, 195205), and count from that method's own band edges. The ions beyond the cell are added, as a second vibration that a point charge displaces, to the relaxation energies, Huang–Rhys factors, light, barriers and cross-sections. Cross-sections follow Alkauskas, Yan and Van de Walle (Phys. Rev. B 90, 075202), on each method's anharmonic curves. All take HSE06's electron–phonon coupling with the bands within 26 meV of the edge, uncorrected for the cell's charge, and a point charge's Sommerfeld factor at HSE06's harmonic mean mass. That analysis is by our own code. There is no spin–orbit coupling, dispersion term, vibrational entropy or narrowing of the gap by vibrations.", "lab_check": {"result": "This kind missed most of the marks that were set before it was compared with measurements. Only its levels passed. The figures are HSE06's, mostly for Si, Ge and GaN, and no gate oxide or silicon nitride was checked.", "levels": "Passed in HSE06 and DD-r²SCAN, and missed in the other two. 55 of 57 were found, and missed by 0.13 eV on average (10% of the gap), and by up to 0.67. DD-r²SCAN's missed by 0.13, HISS's by 0.18 and r²SCAN's by 0.28. Differences within a host missed by 0.14 eV, which is 90% of their mean size, though those over 0.2 eV had the right sign in 93% of pairs. The only three in oxides (Ga₂O₃ and ZnO) were all about 0.4 eV too shallow (34 to 71% of their depth). HSE06's gaps of GaN and AlN are 8% too narrow, and the other hybrids' 5 to 16% too wide. Oxides' gaps may be further off.", "relaxation_energies": "Missed. 20 were too large by 0.17 eV on average (53% of the measured mean), as an offset and not a factor, and the other hybrids' were larger still. In GaN about 0.07 eV of that comes from how the measured ones are defined. Changes within a host were good to 28%, and those over 0.1 eV had the right sign in 96% of pairs. Ten phonon energies were 37% too low, largely as they leave out the ions beyond the cell.", "light": "Missed. All 16 energies were too low, by 0.45 eV on average (17%; DD-r²SCAN's missed by 12% and HISS's by 11%) and by up to 1.3 in ZnO, though changes over 0.2 eV within a host all had the right sign. Ten widths in GaN were within 11% on average, but their order was unreliable.", "cross_sections": "Missed badly. 30 of 44 got a value. The 16 that release under three times their relaxation energy were off by a median factor of 10, and by up to 10⁵. The other 14 were off by a median factor of about 6,000, and by up to 10¹⁰ or more, nearly all too low, as were all 7 at attractive centres.", "barriers": "Missed. The cross-sections' own had a value for only 11, which missed by 0.02 eV on average, or as much as their size. Of the 16 classical barriers on the curves, 8 were under 0.1 eV, and the rest were 0.12 to 2.3 eV. So a high barrier or a small cross-section here doesn't show that the real capture is slow."}, "known_error": "A random sample, of 69 levels of 25 defects, was repeated in HSE06 in a cell about twice as large, at one k-point. In gaps over 2 eV the levels moved by 0.3% of the gap on average, the relaxation energies by 1.5% of their mean and the barriers by 5% of theirs. In narrower gaps those were 1.3%, 7% and 27%, the last mostly in a few cases. Cross-sections typically moved under twofold, but at worst by over 10⁵ (in Ge). By the later, fuller set of those repeats, about one in nine distances between the minima, and one in seven Huang–Rhys factors, moved by 10% or more. Searching 26 crossings in all coordinates changed their barriers by about 20% of their mean, and lowered 5 by over 0.1 eV. In a small cell, VASP's HSE06 repeated 172 sums of the two relaxation energies to 0.3% of their mean in the wider gaps, and to 0.5% in the narrower. In one more it ended in another electronic state, and was 55% higher. A barrier that rests on an extended curve is rough. Searching 61 defects again, with three times the random moves, found a lower state at 7 of their 183 stable charges (4%).", "definitions": "Q is the mass-weighted distance along the straight line from the higher charge's minimum (x = 0) to the lower's (x = 1). A charge's relaxation energy is its energy at the other's structure above its own minimum. Its phonon energy is from the cell's curvature along Q about that minimum, and its Huang–Rhys factor counts the phonons in its relaxation. A barrier on the curves is the least classical energy at which the two states meet, with the carrier at its band's edge. Tunnelling or a crossing off the line can make a real activation energy far lower, and a repulsive centre's field adds to it. Marcus's is (released − λ)²/4λ, for the mean relaxation energy λ, where the two are within twofold. A capture is inverted if it releases more than the final charge's relaxation energy. Light's energies are vertical ones, between the level and that band's edge. They're given where they lie in the gap and both charges keep the carrier on the defect, and don't show that it glows. A width is at half height, for a Gaussian. It takes one vibration along the line for all those in the cell, and so is narrower than they would give wherever soft and stiff ones both take part. A cross-section is for direct capture by many phonons alone, into one final structure, and is the coefficient over √(3kT/m), with the density-of-states mass. It leaves out capture through excited or hydrogen-like states, other vibrations, Auger capture and light, so a real one can be far larger. The carrier is taken to be in its band, though many oxides trap holes by themselves. A host's atom between the sites, with an empty site beside it, has sometimes just swung aside by about 1 Å, with its bonds whole. A small v is a vacancy.", "notes_with_values_in_HSE06_unless_they_name_another_method": ["In this host HSE06 traps a hole with no defect, about 0.11 eV from its band's edge. So a defect binds one only by as much as its level is deeper than that.", "Some of these results are doubtful; see the notes after them."], "band_gap_eV": {"HSE06": 5.72, "DD-r²SCAN": 6.58, "HISS": 6.58, "r²SCAN": 4.59}, "level_above_valence_band_eV": {"HSE06": 2.15, "DD-r²SCAN": 2.73, "HISS": 2.68, "r²SCAN": 1.47}, "distance_between_the_minima_u½Å": {"HSE06": 6.99, "DD-r²SCAN": 7.02, "HISS": 6.99, "r²SCAN": 6.88}, "longest_move_of_an_atom_Å": {"HSE06": 0.71, "DD-r²SCAN": 0.71, "HISS": 0.71, "r²SCAN": 0.69}, "part_of_each_relaxation_energy_from_ions_beyond_the_cell_eV": 0.28, "states": [{"charge": 2, "net_spin_μB": 1, "structure_in_HSE06": "One S lies 0.47 Å from a 3-fold site of O, with 1 Cu at 2.25 Å, 3 Hf at 2.40 to 2.50 Å and 7 O at 2.65 to 2.95 Å. Those two atoms are 2.25 Å apart.", "relaxation_energy_eV": {"HSE06": 1.44, "DD-r²SCAN": 1.56, "HISS": 1.61, "r²SCAN": 1.23}, "phonon_energy_meV": {"HSE06": 20, "DD-r²SCAN": 21, "HISS": 21, "r²SCAN": 19}, "Huang_Rhys_factor": {"HSE06": 61.0, "DD-r²SCAN": 65.0, "HISS": 67.0, "r²SCAN": 52.0}}, {"charge": 1, "net_spin_μB": 0, "structure_in_HSE06": "One S lies 0.77 Å from a 3-fold site of O, with 1 Cu at 2.21 Å, 3 Hf at 2.41 to 2.56 Å and 8 O at 2.66 to 3.03 Å. One Cu lies between the sites, with 4 O at 2.00 to 2.56 Å, 1 S at 2.21 Å and 3 Hf at 2.59 to 2.78 Å. Those two atoms are 2.21 Å apart. Only an atom's twelve nearest neighbours are counted, and others may be as near as the last.", "relaxation_energy_eV": {"HSE06": 1.4, "DD-r²SCAN": 1.42, "HISS": 1.48, "r²SCAN": 1.28}, "phonon_energy_meV": {"HSE06": 17, "DD-r²SCAN": 17, "HISS": 17, "r²SCAN": 17}, "Huang_Rhys_factor": {"HSE06": 70.0, "DD-r²SCAN": 72.0, "HISS": 74.0, "r²SCAN": 64.0}}], "electron_capture": {"reaction": "S_O–Cu_i(+2) + e⁻ → S_O–Cu_i(+1)", "centre": "attractive", "energy_released_eV": {"HSE06": 3.57, "DD-r²SCAN": 3.85, "HISS": 3.89, "r²SCAN": 3.12}, "barrier_on_the_curves_eV": {"DD-r²SCAN": "over 2.5", "HISS": "over 2.5"}, "Marcus's_barrier_eV": {"HSE06": 0.81, "DD-r²SCAN": 0.94, "HISS": 0.89, "r²SCAN": 0.69}, "emitted_light_eV": {"HSE06": 2.17, "DD-r²SCAN": 2.43, "HISS": 2.41, "r²SCAN": 1.83}, "its_width_at_0_K_eV": {"HSE06": 0.43, "DD-r²SCAN": 0.43, "HISS": 0.44, "r²SCAN": 0.42}, "absorbed_light_that_frees_the_carrier_eV": {"HSE06": 5.02, "DD-r²SCAN": 5.41, "HISS": 5.5, "r²SCAN": 4.35}, "doubts_on_the_cross_section": "An attractive centre often captures much faster through its hydrogen-like states.", "direct_multiphonon_cross_section_at_300_K_cm²": {"HSE06": "under 1e-24", "DD-r²SCAN": "under 1e-24", "HISS": "under 1e-24", "r²SCAN": 3.5e-24}, "in_HSE06": {"coupling_eV_per_u½Å": 0.0086, "coupling_taken_at": "S_O–Cu_i(+1)", "Sommerfeld_factor_at_300_K": 21.0}}, "hole_capture": {"reaction": "S_O–Cu_i(+1) + h⁺ → S_O–Cu_i(+2)", "centre": "repulsive", "energy_released_eV": {"HSE06": 2.15, "DD-r²SCAN": 2.73, "HISS": 2.68, "r²SCAN": 1.47}, "barrier_on_the_curves_eV": {"r²SCAN": 0.03}, "Marcus's_barrier_eV": {"HSE06": 0.09, "DD-r²SCAN": 0.26, "HISS": 0.21, "r²SCAN": 0.01}, "emitted_light_eV": {"HSE06": 0.7, "DD-r²SCAN": 1.17, "HISS": 1.07, "r²SCAN": 0.24}, "its_width_at_0_K_eV": {"HSE06": 0.41, "DD-r²SCAN": 0.42, "HISS": 0.42}, "absorbed_light_that_frees_the_carrier_eV": {"HSE06": 3.55, "DD-r²SCAN": 4.15, "HISS": 4.17, "r²SCAN": 2.75}, "doubts_on_the_cross_section": "With the coupling at S_O–Cu_i(+1) instead, HSE06 gives 2.8e-21 cm².", "direct_multiphonon_cross_section_at_300_K_cm²": {"HSE06": 2.3e-19, "DD-r²SCAN": 3e-22, "HISS": 1.8e-21, "r²SCAN": 1.6e-17}, "its_range_among_the_hybrids_in_decades": 2.9, "in_HSE06": {"coupling_eV_per_u½Å": 0.011, "coupling_taken_at": "S_O–Cu_i(+2)", "Sommerfeld_factor_at_300_K": 0.0014, "coefficient_at_300_K_cm³_per_s": 1.5e-12, "cross_section_cm²": {"150 K": 1.7e-20, "450 K": 1e-18}, "its_activation_energy_near_300_K_eV": 0.1}}, "agreement_between_methods": {"the_level_lies": {"in the gap's lower half": "HSE06, DD-r²SCAN, HISS and r²SCAN"}, "the_lower_barrier_on_the_curves_is": {"the hole's": "HSE06, DD-r²SCAN, HISS and r²SCAN"}, "the_electron's_capture_is": {"inverted": "HSE06, DD-r²SCAN, HISS and r²SCAN"}, "the_hole's_capture_is": {"inverted": "HSE06, DD-r²SCAN, HISS and r²SCAN"}, "range_of_λ_among_the_hybrids_as_percent_of_its_mean": 8}, "atoms_in_HSE06": {"orbital_that_takes_the_carrier": "By Löwdin's projections at x = 0.5 and one k-point, which can make like atoms differ, it has 49% on Cu1 (mostly d), 17% on S1 (mostly p), 10% on O1 (mostly p), 7% on O3 (mostly p) and 5% on O2 (mostly p), and 1% on the half of the atoms that is furthest from the defect.", "bonds_and_near_distances_that_change_most_Å_from_+2_to_+1": ["Hf1–Cu1 3.424 → 2.779", "O3–Cu1 1.942 → 2.556", "O6–Cu1 2.691 → 2.097", "Hf5–S1 3.326 → 3.039", "O2–Cu1 1.928 → 2.183", "Hf6–S1 3.609 → 3.382"], "columns": "atom | place at x = 0, in Å from the defect's middle | move to x = 1, in Å | moments at x = 0 and 1, in μB | Bader charges likewise", "nearest_atoms": ["S1 | -0.30 0.93 0.55 | -0.12 0.21 0.18 | 0.11 0.00 | -1.01 -1.09", "Cu1 | 0.30 -0.93 -0.55 | 0.43 0.45 0.33 | 0.58 0.00 | 0.96 0.56", "O1 | 0.31 -1.85 1.12 | 0.03 -0.03 0.02 | 0.10 0.00 | -1.32 -1.35", "O2 | 0.34 -0.15 -2.31 | -0.01 0.01 -0.03 | 0.08 0.00 | -1.33 -1.35", "O3 | 0.82 -2.60 -1.41 | 0.04 -0.12 -0.05 | 0.08 0.00 | -1.33 -1.36", "Hf1 | 1.87 1.94 0.46 | -0.05 0.04 0.03 | 0.00 0.00 | 2.68 2.65", "Hf2 | -1.70 -0.96 1.10 | 0.13 -0.02 -0.09 | 0.00 0.00 | 2.64 2.64", "Hf3 | -0.90 1.49 -1.81 | 0.01 -0.04 0.04 | 0.00 0.00 | 2.71 2.70", "Hf4 | 2.23 -1.21 -2.29 | -0.12 -0.05 0.01 | 0.00 0.00 | 2.74 2.72", "O4 | -2.50 0.22 -0.74 | 0.05 -0.01 -0.02 | 0.00 0.00 | -1.40 -1.41", "O5 | -2.00 -2.30 -0.47 | -0.01 -0.02 -0.03 | 0.00 0.00 | -1.40 -1.40", "O6 | 2.70 0.27 -0.77 | -0.07 -0.02 0.03 | 0.00 0.00 | -1.41 -1.39", "O7 | 0.56 3.44 1.09 | 0.06 0.13 -0.02 | 0.01 0.00 | -1.34 -1.35", "O8 | -0.76 -0.36 2.96 | 0.02 -0.03 0.02 | 0.00 0.00 | -1.36 -1.36", "Hf5 | -1.75 1.36 3.52 | 0.03 -0.02 -0.04 | 0.00 0.00 | 2.78 2.77", "Hf6 | -1.27 4.40 0.87 | 0.00 0.02 -0.01 | 0.00 0.00 | 2.78 2.78"]}, "curves_in_HSE06": {"columns": "x | Q in u½Å | the cell's energy in eV above its own minimum, of S_O–Cu_i(+2) | of S_O–Cu_i(+1). Brackets mark a point that the curve leaves out, as one charge's electrons are changing their state there or before it, and a dash one that wasn't obtained.", "points": ["-0.84 | -5.88 | 2.601 | 4.629", "-0.64 | -4.50 | 1.422 | 3.399", "-0.45 | -3.15 | 0.634 | 2.471", "-0.27 | -1.87 | 0.200 | 1.808", "0.00 | 0.00 | 0.000 | 1.116", "0.17 | 1.16 | 0.058 | 0.792", "0.33 | 2.33 | 0.205 | 0.528", "0.50 | 3.49 | 0.409 | 0.313", "0.67 | 4.66 | 0.646 | 0.149", "0.83 | 5.82 | 0.900 | 0.040", "1.00 | 6.99 | 1.160 | 0.000", "1.32 | 9.20 | 1.700 | 0.193", "1.54 | 10.77 | (2.257) | 0.650", "1.75 | 12.25 | – | 1.447", "1.96 | 13.67 | – | 2.644"]}, "host_crystal": {"primitive_cell_Å": ["5.1136 0.0000 -0.0068", "0.0000 5.1816 0.0000", "-0.8647 0.0000 5.2237"], "supercell_matrix": [[-1, 2, -1], [1, 2, 1], [2, -1, -1]], "nearest_image_Å": 12.4, "means_over_directions_in_r²SCAN": {"optical_permittivity": 4.55, "static_permittivity": 17.6, "mean_longitudinal_optical_phonon_meV": 83}, "masses_of_one_band_and_valley_in_HSE06": {"electron": {"density_of_states": 1.6, "harmonic_mean": 1.3}, "hole": {"density_of_states": 3.1, "harmonic_mean": 2.7}}}, "notes_on_the_results": {"notes_with_values_in_HSE06_unless_they_name_another_method": ["In HSE06, DD-r²SCAN, HISS and r²SCAN an atom moves by over 0.6 Å, so one straight vibration describes the change only roughly.", "In DD-r²SCAN and HISS the bound on the electron's barrier holds only on this straight line. Two parabolas with the mean relaxation energy would cross at under half that height, so a bent path may be far lower."]}, "run_times": ["HSE06 relaxation and search for lower electronic states in our DFT code, 3 runs (145 atoms): 29 to 44 s each on one H100.", "HSE06 in our DFT code: both charges' relaxations, the points of both curves, and the searches for lower electronic states (145 atoms): 309 s on one H100.", "HSE06 relaxation of the perfect supercell, and band edges in the primitive cell, in our DFT code (144 atoms): 19 s on one H200.", "HSE06 electron–phonon couplings with the band edges in our DFT code (145 atoms): 166 s on one H100.", "DD-r²SCAN in our DFT code: both charges' relaxations, the points of both curves, and the searches for lower electronic states (145 atoms): 331 s on one H100.", "DD-r²SCAN relaxation of the perfect supercell, and band edges in the primitive cell, in our DFT code (144 atoms): 17 s on one H200.", "HISS in our DFT code: both charges' relaxations, the points of both curves, and the searches for lower electronic states (145 atoms): 330 s on one H100.", "HISS relaxation of the perfect supercell, and band edges in the primitive cell, in our DFT code (144 atoms): 49 s on one H200.", "r²SCAN in our DFT code: both charges' relaxations, the points of both curves, and the searches for lower electronic states (145 atoms): 1,163 s on 32 vCPUs (Intel Xeon 6975P-C).", "r²SCAN relaxation of the perfect supercell, and band edges in the primitive cell, in our DFT code (144 atoms): 20 s on 32 vCPUs (AMD EPYC)."]}